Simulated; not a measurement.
{"formula": "KPbAcCl6", "space_group": "P4_2nm", "property": "orbital make-up of the electronic states", "method": {"name": "r²SCAN+rVV10, with Löwdin's projections of the states", "program": "our DFT code", "known_error": "In our tests on 61 crystals, our DFT code and VASP agreed within 0.05 eV on a centre and 1 point on a share nine times in ten, but another choice of orbitals often changes a share by 10 to 60% of itself, and typically moves a centre by 0.1 eV, or by 0.3 for an early metal's d and 0.7 for a metal's p."}, "notes": ["Our DFT code projects the states on free atoms' orbitals, made orthogonal by Löwdin's method, and our own script averages over energy, so counts and shares are approximate.", "A shell's centre is the mean energy of the middle 80% of its filled states, over all its element's atoms, and its marks are the means around their 10% and 90% points. Its count includes its share of the bonds, so a formally empty shell has one too.", "Energies are from the valence-band top, and states are counted down to −12 eV, or −17 for K 3p, Pb 6s, Pb 6p, Ac 6d and Cl 3p. A shell may have gaps between its marks, so its centre is a mean and needn't be a level. Weight in a distant band can pull a mark far out, and the centre too.", "The shares of the highest filled and the lowest empty state are means over any states that are degenerate with them. Those within 0.3 eV can differ, since a flatter band nearby can outweigh that state.", "The rest of the states lies in shells that aren't named, such as most elements' outer s, or in no orbital, as between the atoms. Most metals' empty p shells aren't projected on, so their neighbours' counts and shares take in part of that weight.", "The d shell of Ac is wide enough to take in part of the neighbours' states, so its weight in the filled states can be too high.", "The f shell of Ac is empty in the free atom, so its count is mixed in from other states, and its weight in the filled states depends much on the projection.", "These states are calculated without spin–orbit coupling, which would split Pb 6p.", "The remaining notes are on the crystal's structure and ground state.", "Without spin–orbit coupling, the gap in r²SCAN+rVV10 of a halide of Tl or Pb is typically about 10% too narrow.", "With spin–orbit coupling a gap in r²SCAN+rVV10 is usually too narrow, so it needn't be nearer the real one than the gap without."], "structure": {"cell": {"a": 6.812, "c": 13.615}, "sites": [["K", "2a", 0, 0, 0], ["Pb", "2a", 0, 0, 0.3337], ["Ac", "2a", 0, 0, 0.6661], ["Cl", "4c", 0.187, 0.187, 0.5001], ["Cl", "4c", 0.2014, 0.2014, 0.8231], ["Cl", "4c", 0.2009, 0.2009, 0.1755]], "relaxed_in": "r²SCAN+rVV10", "starting_structure": "a calculated one from the Alexandria database"}, "values": {"filled_shells": {"K 3p": {"electrons_per_atom": 6.0, "centre_eV": -11.19, "lower_mark_eV": -11.3, "upper_mark_eV": -11.1}, "Pb 6s": {"electrons_per_atom": 2.0, "centre_eV": -5.47, "lower_mark_eV": -6.9, "upper_mark_eV": -0.1}, "Pb 6p": {"electrons_per_atom": 1.2, "centre_eV": null, "lower_mark_eV": null, "upper_mark_eV": -1.8}, "Ac 6d": {"electrons_per_atom": 1.5, "centre_eV": null, "lower_mark_eV": null, "upper_mark_eV": -1.1}, "Ac 5f": {"electrons_per_atom": 0.4, "centre_eV": -1.18, "lower_mark_eV": -2.1, "upper_mark_eV": -0.5}, "Cl 3p": {"electrons_per_atom": 5.5, "centre_eV": -1.35, "lower_mark_eV": -2.4, "upper_mark_eV": -0.7}}, "shares_within_0.3_eV_of_the_valence_band_top_percent": {"Cl 3p": 74, "Pb 6s": 20, "Ac 6d": 2, "Ac 5f": 2, "the rest": 2}, "shares_within_0.3_eV_of_the_conduction_band_bottom_percent": {"Pb 6p": 62, "Ac 6d": 16, "Cl 3p": 8, "Ac 5f": 1, "the rest": 12}, "shares_of_the_highest_filled_state_percent": {"Cl 3p": 74, "Pb 6s": 20, "Ac 6d": 2, "Ac 5f": 2, "the rest": 2}, "shares_of_the_lowest_empty_state_percent": {"Pb 6p": 60, "Ac 6d": 17, "Cl 3p": 7, "Ac 5f": 2, "the rest": 15}}, "ground_state": {"method": "r²SCAN+rVV10", "program": "our DFT code", "energy_above_hull_meV_per_atom": 128, "magnetic_order": "none"}, "notes_on_the_results": {"notes": ["Part of Pb 6p lies far down, among the s bands, which pull its lower mark down to −13.9 eV, and can pull its centre too, which comes out at −3.91 eV, so neither is given as a value.", "Part of Ac 6d lies far down, among the s bands, which pull its lower mark down to −13.7 eV, and can pull its centre too, which comes out at −4.11 eV, so neither is given as a value.", "The highest energy at which K 3p holds most of the states is −11.13 eV, and the next band begins 4.70 eV above that."]}, "run_times": {"this_property": ["Our DFT code, r²SCAN+rVV10 single point with density of states (18 atoms, 48 k-points, 256-point k-mesh for the density of states): 83 s on 16 vCPUs (Intel Xeon)."]}}